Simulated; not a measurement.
{"formula": "Ba2Ag4SnSb3", "space_group": "P-4m2", "property": "Mössbauer parameters", "of": {"nucleus": "119Sn"}, "method": {"name": "r²SCAN+rVV10", "program": "dft", "known_error": "In our tests its isomer shifts missed 27 measured ones by 0.12 mm/s on average, and its splittings were typically a quarter off, and too large for tin(II)."}, "notes": ["The parameters are for atoms at rest. Velocities are for the γ ray of 23.87 keV. The splitting has the sign of eQVzz, for the excited level's tabulated quadrupole moment Q of −132 mb (Stone, IAEA, INDC(NDS)-0833, 2021).", "The isomer shift is against CaSnO₃ or SnO₂, from the density at the nucleus by a straight line that is fitted to the measured shifts of 27 sites. How well it ranks similar crystals hasn't been tested.", "Spin–orbit coupling is left out, which can move the gradients at and beside Sn and Sb. In our tests it moved some heavy elements' by next to nothing, and Bi's in Bi₂Se₃ by over half."], "values": {"sites": {"Sn": {"isomer_shift_mm_per_s": 2.51, "quadrupole_splitting_mm_per_s": 2.23, "Vzz_1e21_V_per_m2": -26.9, "asymmetry": 0, "Vzz_axis": "along c"}}}, "structure": {"cell": {"a": 4.755, "c": 11.785}, "sites": [["Ba", "2g", 0, 0.5, 0.24], ["Ag", "1a", 0, 0, 0], ["Ag", "1b", 0.5, 0.5, 0], ["Ag", "2g", 0, 0.5, 0.6357], ["Sn", "1c", 0.5, 0.5, 0.5], ["Sb", "1d", 0, 0, 0.5], ["Sb", "2g", 0, 0.5, 0.8678]], "relaxed_in": "r²SCAN+rVV10", "starting_structure": "a calculated one from the Alexandria database"}, "ground_state": {"method": "r²SCAN+rVV10", "program": "dft", "energy_above_hull_meV_per_atom": 3, "magnetic_order": "none"}, "notes_on_the_results": {"notes": ["By Löwdin's projections, Sn's valence shell holds 1.64 s and 2.76 p electrons, of which the p orbital along the axis of Vzz holds 1.18 electrons, and the two across it 0.79 each on average. These counts move charge from anions to cations, so they compare only between sites with like neighbours, and to about 0.03 electron. In our tests such counts followed large changes of a gradient, but not always those of about 10%. In a few test crystals an s electron was worth about +3.6 mm/s of shift, and a p electron −0.4."]}, "run_times": {"this_property": ["r²SCAN+rVV10 single point with electric field gradients, 2 runs (10 atoms): 16 s (726 k-points) and 32 s (1,440 k-points) on 16 vCPUs (AMD EPYC).", "r²SCAN+rVV10 single point (10 atoms, 384 k-points): 61 s on 4 vCPUs (AMD EPYC).", "Together these used 17 vCPU-minutes."]}}